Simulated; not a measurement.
{"formula": "RhGeTe3", "space_group": "R-3", "property": "effective masses", "method": {"name": "r²SCAN+rVV10 without spin–orbit coupling or phonons, as the bare bands' conductivity masses, averaged over each edge's carriers at 300 K", "program": "The DFT code and BoltzTraP2 26.3.1", "known_error": "We have no test on the edges of a gap that may lie between d levels, whose masses depend strongly on the functional."}, "notes": ["A carrier's mass is the harmonic mean over directions.", "The distance to the next band is the least at one k-point, among the states within 0.1 eV of the edge.", "Spin–orbit coupling on its heavy atoms can change the masses markedly.", "Coordinates of k are in the reciprocal axes of the conventional cell.", "The remaining notes are on the crystal's structure and ground state.", "With spin–orbit coupling a gap in r²SCAN+rVV10 is usually too narrow, so it needn't be nearer the real one than the gap without."], "caution": "The crystal's structure or ground state is in some doubt; see the notes after the results.", "values": {"electron_mass_mₑ": 0.31, "electron_masses_by_direction_mₑ": {"in the ab plane": 0.25, "along c": 0.56}, "electron_density_of_states_mass_mₑ": 1.1, "effective_density_of_conduction_states_at_300_K_per_cm3": 2.8e+19, "conduction_bottom_at": "near k = (0.16, 0.24, 1.23)", "distance_to_the_next_conduction_band_eV": 0.85, "hole_mass_mₑ": 1.0, "hole_masses_by_direction_mₑ": {"in the ab plane": 1.5, "along c": 0.63}, "hole_density_of_states_mass_mₑ": 2.4, "effective_density_of_valence_states_at_300_K_per_cm3": 9.3e+19, "valence_top_at": "near k = (0.01, 0.09, 0)", "distance_to_the_next_valence_band_eV": 0.16}, "structure": {"cell": {"a": 6.815, "c": 19.986}, "sites": [["Rh", "6c", 0, 0, 0.1652], ["Ge", "6c", 0, 0, 0.4403], ["Te", "18f", 0.0042, 0.3801, 0.4192]], "relaxed_in": "r²SCAN+rVV10", "starting_structure": "a calculated one from the Alexandria database"}, "ground_state": {"method": "r²SCAN+rVV10", "program": "dft", "energy_above_hull_meV_per_atom": 26, "magnetic_order": "none"}, "notes_on_the_results": {"notes": ["The remaining notes are on the crystal's structure and ground state.", "In r²SCAN+rVV10, a gap as narrow as this crystal's is often half the real one, or less."]}, "run_times": {"this_property": ["r²SCAN+rVV10 single point with band energies, 6 runs (10 atoms, 98 k-points): from 12 s (bands at 40 k-points) to 23 s (bands at 320 k-points) on 16 vCPUs (AMD EPYC), summing to 97 s.", "r²SCAN+rVV10 single point with band energies (10 atoms, 98 k-points, bands at 2 k-points): 12 s on 4 vCPUs (AMD EPYC).", "BoltzTraP2, band interpolation and Boltzmann transport (10 atoms, 4 bands, 701 irreducible k-points): 38 s on 4 vCPUs (AMD EPYC).", "Together these used 29 vCPU-minutes."]}}